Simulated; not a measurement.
{"material": "NbZn₃ on AlGaN₂(0001)", "family": "contacts to nitride semiconductors", "design": {"semiconductor": "AlGaN2", "face": "(0001)", "contact": "NbZn3"}, "name": "NbZn₃ on AlGaN₂(0001)", "semiconductor": "AlGaN2", "semiconductor_face": "(0001)", "contact": "NbZn3", "contact_structure": "relaxed from COD 2310977", "contact_space_group": "Pm-3m", "spin": "none, so any magnetic order is left out", "terminating_element": null, "segregated_element": null, "method": "Periodic cells of alternating semiconductor and contact, each with two interfaces and its own orientation of the contact, which takes the strain. The learned potential PET-MAD chose each cell's endings and arrangement. Our DFT code then relaxed all but the semiconductor's middle in r²SCAN (PAW, 480 eV). A barrier joins r²SCAN's Fermi level to the bulk's HSE06 band edges through the electrostatic potential in that middle, with spin–orbit coupling in the valence edge. It is the named face's, and the interface energy is the mean of that face's and the opposite one's. The interface energy is against the bulk semiconductor and the strained contact, whose strain energy is the learned potential's, at the chemical potentials given, which are in the middle of any range that is left free, and against the pure element for any added atoms. That with no reservoir has each cell at the potentials that favour it least, of those that the two crystals allow with the difference between the two mixed elements held as given. A relaxation has settled once its forces are under 0.12 eV/Å and the next step promises under 0.03 eV, or once they are under 0.35 eV/Å and two steps have gained under 0.03 eV.", "check_against_measurements": {"summary": "This method failed its comparison with measurements on such contacts. Against published electron barriers of 13 contacts on GaN and AlN, it was 1.16 eV off (root mean square), though studies of n-type and p-type layers differ by more than that among themselves. Within one study, the difference between two contacts was 1.00 eV off, which is worse than the 0.42 eV of predicting none. AlGaN₂, BN, most compounds and interface energies are unchecked. That comparison came before the search was made to favour stoichiometric faces, and a rerun of most of its cases was still worse than predicting none. The calculated gaps of GaN and AlN are 3.15 and 5.61 eV, against a measured 3.43 (Liu et al., MRS Proceedings) and 6.02 (Physical Review B 82, 075208, 2010). So these values are this method's, and aren't known to be a real contact's.", "properties": {}}, "notes": ["with one cell, the barrier is that of the arrangement found, and another search could give a different one", "across this face the ordered alloy is a stack of pure planes, and each face is tried with only three of its four endings, so which parent compound's layer the contact meets, and a surplus of up to a plane, needn't be a preference", "on this polar face the barrier is rough, as the potential's slope in the semiconductor's middle is followed in a straight line to the face", "every interface is clean and at 0 K; the search lets the outer 3 to 4 Å of each crystal mix, which for a reactive metal can take up most or all of the contact, as that may be only 11 Å thick", "the search is short and can miss the lowest arrangement, and the barriers have no image lowering or band bending", "the k-mesh is shifted to leave out the zone's centre, so states at a band's very edge aren't sampled; a negative barrier means that the Fermi level lies in the band, and its size is rough", "VASP supplied the band edges' small steps from the k-mesh to the true extrema, and the spin–orbit shift", "the two mixed elements' chemical potentials differ as the energies of formation of AlN and GaN do, or as nearly as the contact allows", "in choosing the cells, any more or less N than a stoichiometric face has was priced at whichever end of the semiconductor's range of chemical potentials favours it least", "AlGaN₂ is an ordered crystal, which stands for the alloy with equal parts", "the search could add or remove outer atoms, so the element that meets the contact needn't be the one that usually ends this face"], "electron_barrier_eV": 2.06, "hole_barrier_eV": 2.13, "hse06_band_gap_eV": 4.18, "interface_energy_J_per_m2": 1.14, "interface_energy_with_no_reservoir_J_per_m2": 1.27, "values_are": "means over the cells", "cells_without_a_result": 0, "barrier_standard_error_eV": 0.27, "barrier_standard_error_is": "from the 0.27 eV by which such a contact's cells usually scatter", "chemical_potentials_against_the_elements_eV": {"Al": -2.6, "Ga": -0.65, "N": -0.65, "Nb": -0.41, "Zn": -0.14}, "cells": [{"contact_face": "(111)", "contact_strains_percent": [-1.3, -1.3], "area_angstrom2": 25.7, "formula": "Al12Ga15N27Nb5Zn18", "electron_barrier_eV": 2.06, "hole_barrier_eV": 2.13, "interface_energy_J_per_m2": 1.14, "rough_electron_barrier_at_the_opposite_face_eV": 2.33, "k_mesh": [6, 6, 1], "largest_force_eV_per_angstrom": 0.071, "relaxation_settled": true, "thickest_mixed_layer_angstrom": 0.0, "contact_atoms": 23, "contact_atoms_over_3.6_angstrom_from_the_semiconductors": 16, "structure_from_the_learned_potential": {"lattice_angstrom": [[0.0, 5.448, 0.0], [-4.718, -2.724, 0.0], [-0.001, 1.811, 36.533]], "species": ["Nb", "Zn", "Zn", "Zn", "Zn", "Zn", "Zn", "N", "N", "N", "Ga", "Ga", "Ga", "N", "N", "N", "Al", "Al", "Al", "N", "N", "N", "Ga", "Ga", "Ga", "N", "N", "N", "Al", "Al", "Al", "N", "N", "N", "Ga", "Ga", "Ga", "N", "N", "N", "Al", "Al", "Al", "N", "N", "N", "Ga", "Ga", "Ga", "N", "N", "N", "Al", "Al", "Al", "N", "N", "N", "Ga", "Ga", "Ga", "Nb", "Zn", "Zn", "Zn", "Zn", "Zn", "Zn", "Nb", "Zn", "Zn", "Nb", "Zn", "Zn", "Zn", "Nb", "Zn"], "cartesian_positions_angstrom": [[-0.002, 3.626, -14.616], [-4.717, -1.8, -14.592], [-2.341, -0.471, -14.589], [-2.38, 2.253, -14.588], [-0.016, 5.153, -12.415], [-3.391, 0.153, -12.412], [-1.318, 2.852, -12.414], [-0.002, 0.006, -10.507], [-1.578, 2.718, -10.505], [-3.139, -0.003, -10.504], [0.0, 1.812, -9.85], [-3.143, 1.819, -9.849], [-1.576, -0.907, -9.849], [0.001, 1.815, -7.898], [-1.573, -0.909, -7.897], [-3.146, 1.816, -7.897], [-1.573, 2.723, -7.316], [-0.0, -0.001, -7.315], [-3.145, -0.0, -7.316], [-3.147, 0.0, -5.428], [-0.001, -0.0, -5.428], [-1.574, 2.724, -5.428], [-4.719, -0.908, -4.757], [-1.574, 4.541, -4.757], [-3.146, 1.816, -4.757], [-4.718, -0.908, -2.798], [-1.573, 4.54, -2.798], [-3.145, 1.816, -2.798], [-3.145, 0.0, -2.226], [0.0, 0.0, -2.226], [-1.573, 2.724, -2.226], [-3.145, 0.0, -0.334], [0.0, 0.0, -0.334], [-1.573, 2.724, -0.334], [-4.718, -0.908, 0.334], [-1.573, 4.54, 0.334], [-3.145, 1.816, 0.334], [-4.718, -0.908, 2.3], [-1.573, 4.54, 2.3], [-3.145, 1.816, 2.3], [-3.145, 0.0, 2.872], [0.0, 0.0, 2.872], [-1.573, 2.724, 2.872], [-3.146, 0.001, 4.765], [-0.001, 0.001, 4.774], [-1.574, 2.725, 4.776], [-4.714, -0.905, 5.426], [-1.578, 4.544, 5.426], [-3.147, 1.812, 5.426], [-4.707, -0.903, 7.399], [-3.147, 1.805, 7.399], [-1.582, -0.9, 7.399], [-1.573, 2.725, 7.937], [-4.718, -2.723, 7.946], [-3.145, 0.001, 7.988], [-1.576, 2.727, 9.814], [-0.002, 0.003, 9.835], [-3.148, 0.002, 9.951], [-3.14, 1.854, 10.535], [-1.547, 4.517, 10.537], [-0.039, 1.809, 10.537], [-3.143, -0.012, 12.794], [-0.793, 4.086, 12.912], [-0.769, 1.353, 12.914], [-3.146, 2.697, 12.915], [-2.356, 1.339, 15.117], [-4.704, -0.012, 15.12], [-2.362, 4.077, 15.119], [-4.715, 2.71, 15.178], [-3.926, -1.37, 17.405], [-3.926, 1.34, 17.406], [-1.572, 2.71, 17.375], [-1.574, -0.014, 17.407], [-0.791, 4.064, 19.651], [-0.79, 1.358, 19.652], [-3.145, -0.012, 19.668], [-3.131, 2.711, 19.653]]}, "structure_relaxed_in_r2scan": {"lattice_angstrom": [[0.0, 5.448, 0.0], [-4.718, -2.724, 0.0], [0.01, 1.825, 36.534]], "species": ["Nb", "Zn", "Zn", "Zn", "Zn", "Zn", "Zn", "N", "N", "N", "Ga", "Ga", "Ga", "N", "N", "N", "Al", "Al", "Al", "N", "N", "N", "Ga", "Ga", "Ga", "N", "N", "N", "Al", "Al", "Al", "N", "N", "N", "Ga", "Ga", "Ga", "N", "N", "N", "Al", "Al", "Al", "N", "N", "N", "Ga", "Ga", "Ga", "N", "N", "N", "Al", "Al", "Al", "N", "N", "N", "Ga", "Ga", "Ga", "Nb", "Zn", "Zn", "Zn", "Zn", "Zn", "Zn", "Nb", "Zn", "Zn", "Nb", "Zn", "Zn", "Zn", "Nb", "Zn"], "cartesian_positions_angstrom": [[-0.001, 3.631, -14.612], [-4.723, -1.79, -14.573], [-2.332, -0.466, -14.574], [-2.387, 2.252, -14.566], [-0.038, 5.16, -12.415], [-3.381, 0.177, -12.414], [-1.303, 2.839, -12.414], [-0.002, 0.004, -10.498], [-1.574, 2.72, -10.497], [-3.14, 0.0, -10.498], [0.002, 1.811, -9.855], [-3.142, 1.82, -9.855], [-1.577, -0.907, -9.855], [0.001, 1.816, -7.887], [-1.573, -0.908, -7.887], [-3.145, 1.817, -7.887], [-1.572, 2.724, -7.318], [-0.0, -0.0, -7.318], [-3.145, 0.001, -7.318], [-3.145, 0.0, -5.421], [-0.0, 0.0, -5.421], [-1.573, 2.724, -5.421], [-4.718, -0.908, -4.762], [-1.572, 4.54, -4.762], [-3.146, 1.816, -4.762], [-4.718, -0.908, -2.798], [-1.573, 4.54, -2.798], [-3.145, 1.816, -2.798], [-3.145, 0.0, -2.226], [0.0, 0.0, -2.226], [-1.573, 2.724, -2.226], [-3.145, 0.0, -0.334], [0.0, 0.0, -0.334], [-1.573, 2.724, -0.334], [-4.718, -0.908, 0.334], [-1.573, 4.54, 0.334], [-3.145, 1.816, 0.334], [-4.718, -0.908, 2.3], [-1.573, 4.54, 2.3], [-3.145, 1.816, 2.3], [-3.145, 0.0, 2.872], [0.0, 0.0, 2.872], [-1.573, 2.724, 2.872], [-3.146, -0.001, 4.76], [-0.0, -0.001, 4.768], [-1.573, 2.723, 4.77], [-4.713, -0.907, 5.429], [-1.577, 4.543, 5.429], [-3.147, 1.809, 5.429], [-4.708, -0.906, 7.391], [-3.148, 1.803, 7.391], [-1.582, -0.903, 7.391], [-1.573, 2.722, 7.947], [-4.719, -2.726, 7.959], [-3.146, -0.002, 7.996], [-1.573, 2.72, 9.811], [-0.002, -0.005, 9.836], [-3.147, -0.004, 9.941], [-3.136, 1.849, 10.556], [-1.548, 4.509, 10.558], [-0.037, 1.801, 10.559], [-3.147, -0.004, 12.777], [-0.814, 4.089, 12.921], [-0.764, 1.368, 12.919], [-3.148, 2.696, 12.915], [-2.358, 1.36, 15.104], [-4.71, -0.01, 15.113], [-2.36, 4.087, 15.115], [-4.715, 2.716, 15.187], [-3.925, -1.366, 17.415], [-3.919, 1.347, 17.407], [-1.566, 2.717, 17.384], [-1.572, -0.006, 17.411], [-0.784, 4.078, 19.662], [-0.783, 1.368, 19.662], [-3.139, -0.0, 19.67], [-3.131, 2.724, 19.659]]}}], "notes_on_the_results": {"notes": ["the search could add or remove atoms at the chemical potentials given, as if from a reservoir, and the interface energy includes what that gained; had the two crystals been their only source, with pure elements left over or the alloy's proportions shifted, the same cells would give 1.27 J/m², or less if those elements reacted in turn"]}, "run_times": ["structure search with the learned potential PET-MAD, 2 runs (77 to 136 atoms): 305 to 590 s each on 16 vCPUs (AMD EPYC, Intel Xeon).", "r²SCAN relaxation in our DFT code (77 atoms): 142 s on 16 vCPUs (AMD EPYC).", "r²SCAN single point in our DFT code (77 atoms): 268 s on 16 vCPUs (AMD EPYC)."]}